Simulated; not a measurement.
{"formula": "HfZrPt6", "space_group": "P6_3/mmc", "property": "optical response and colour of a metal", "method": {"name": "r²SCAN", "program": "dft", "known_error": "In our tests on 21 metals, its reflectance near 633 nm missed the measured one by 4 percentage points in the median, but by 19 to 28 in copper, TiN and AuAl₂, and in an earlier test by 38 in VN."}, "notes": ["The spectrum is that of independent particles, without local fields or spin–orbit coupling. The free electrons' damping isn't calculated, but taken as 0.1 eV. The transitions between bands are smeared by 0.1 eV, and their lifetimes, which would smooth peaks and dips, are left out.", "A reflectance is a flat surface's at normal incidence, and the colour is that of its mirror reflection in daylight. They and ε are means over polarisations. The film is free-standing and has that mean ε, and the sunlight is AM1.5G. The sphere is far smaller than the wavelength, and a value for a range is a mean over photon energy.", "The lowest plasmon is taken as the first energy at which ε₁ rises through zero with an ε₂ under 2, or under 5 if that zero is sharp. The strongest peak of energy loss can lie far higher. Over 8 eV ε₁ often grazes zero, so the plasmon can be many eV wide, and another zero could have counted. Its energy hasn't been tested against measurement."], "structure": {"cell": {"a": 5.677, "c": 9.276}, "sites": [["Hf", "2a", 0, 0, 0], ["Zr", "2c", "1/3", "2/3", 0.25], ["Pt", "6g", 0.5, 0, 0], ["Pt", "6h", 0.8303, 0.6606, 0.25]], "relaxed_in": "r²SCAN", "starting_structure": "a calculated one, made by putting other elements into a structure from the Materials Project or the Crystallography Open Database and relaxing it with the learned potential PET-OMat"}, "values": {"unscreened_plasma_energy_of_free_electrons_eV": 2.13, "least_unscreened_plasma_energy_over_polarisations_eV": 1.96, "polarisation_of_plasmon_and_onset": "along c", "lowest_plasmon_eV": 13.23, "interband_onset_eV": null, "reflectance_percent": {"450 nm": 56, "550 nm": 55, "633 nm": 55, "650 nm": 55}, "permittivity_at_633_nm": {"ε1": 18, "ε2": 30}, "interband_ε2": {"0.5 eV": 12, "0.75 eV": 18, "1 eV": 21, "1.25 eV": 27, "1.5 eV": 31, "2 eV": 30, "3 eV": 28, "5 eV": 12}, "colour_CIELAB": {"L*": 79, "a*": 1, "b*": -1, "C*": 2}, "sunlight_absorbed_by_an_opaque_piece_percent": 45, "daylight_through_a_10_nm_film_percent": 14, "width_of_hyperbolic_range_eV": 0.0, "absorption_of_a_small_sphere_in_water_um2_per_um3": {"400 to 700 nm": 7.2, "700 to 1350 nm": 2.3}, "mean_interband_ε2_from_800_to_2500_nm": 22}, "ground_state": {"method": "r²SCAN", "program": "dft", "energy_above_hull_meV_per_atom": 3, "magnetic_order": "none"}, "notes_on_the_results": {"notes": ["The free electrons' plasma energy is 2.13 eV (2.0 across c and 2.4 along c). The plasmon is given for light polarised along c, where the crystal conducts best. That polarisation's ε₁ first rises through zero at 0.32 eV, but with an ε₂ of 37 that is too damped to count as a plasmon. The lowest zero that is sharp, or has little loss, is the plasmon at 13.23 eV.", "Up to 8 eV, the mean ε₂ of the transitions between bands has local peaks of 31 at 1.6 eV and 32 at 2.8 eV. For light polarised along c, the ε₂ of the transitions between bands is already over 1 at 0.3 eV, the lowest energy that is looked at, so no onset is given. A clear window, in which it stays under 1 just above the plasmon, is looked for only where the plasmon lies under 5 eV.", "At 633 nm, depending on the polarisation, it reflects 56% across c and 53% along c, a contrast of 4 points by the unrounded values.", "The absorption of a small sphere of it in water has no strong, clear peak between 0.5 and 5 eV, but rises to 44 μm² per μm³ by 5 eV. The sphere's plasmon needs ε₁ near −3.5 and a small ε₂.", "From 2.90 eV to 3.33 eV, ε₁ is negative for one polarisation and positive for another, and that is the widest of several such stretches. But to count as hyperbolic it has to be larger in size than ε₂ in both, and no such range is 0.05 eV wide. Within that stretch it comes nearest at 3.08 eV, where ε is 5.9 + 28i across c and −5.1 + 22i along c."]}, "run_times": {"this_property": ["r²SCAN single point with independent-particle optics (16 atoms, 320 k-points, 305 bands, k·p interpolation between the k-points): 11 min on 4 vCPUs (Intel Xeon)."]}}